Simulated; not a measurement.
{"formula": "MnFe3N4", "space_group": "I-42m", "property": "magnetic moments under pressure", "method": {"name": "r²SCAN, from cells of slightly less and more volume with the shape and atoms relaxed, at 0 K", "program": "dft", "known_error": "In our tests of r²SCAN on three strongly magnetic metals, the net moment's fall with pressure was within 12% of the measured one in two of them, but three times too small in YFe₂, and in 29 crystals whose d ln m/d ln V was 1 or more, another meta-GGA found no magnetic order in half, and typically differed by a factor of two in the rest."}, "notes": ["The remaining notes are on the crystal's structure and ground state.", "r²SCAN can give a metal moments that are too large, or that the real one lacks, and can choose the wrong order."], "caution": "The crystal's structure or ground state is in some doubt; see the notes after the results.", "structure": {"cell": {"a": 4.399, "c": 8.986}, "sites": [["Mn", "2a", 0, 0, 0], ["Fe", "2b", 0, 0, 0.5], ["Fe", "4d", 0, 0.5, 0.25], ["N", "8i", 0.2534, 0.2534, 0.1228]], "relaxed_in": "r²SCAN", "starting_structure": "a calculated one from the Alexandria database"}, "values": {"log_moment_slope_with_log_volume": 0.88, "hydrostatic_bulk_modulus_GPa": 158}, "ground_state": {"method": "r²SCAN", "program": "dft", "energy_above_hull_meV_per_atom": 44, "magnetic_order": "ferrimagnetic", "kind_of_order_is_decided_in_this_method": false}, "notes_on_the_results": {"notes": ["With 2% less and more volume (steps of 0.02 in ln V), and the shape and atoms relaxed, in the same magnetic order, the pressure changes by +3.24 and −3.08 GPa, which is a bulk modulus of 158 GPa. Each 1% of volume changes a by 0.36% and c by 0.28%.", "The integral of the spin density's size, which is 1.79 μB per atom, changes by −1.83% when squeezed and by +1.69% when stretched, so d ln m/d ln V is 0.88. The net moment changes by −0.031 and +0.025 μB per formula unit.", "The remaining notes are on the crystal's structure and ground state.", "The magnetic order is undecided, since the lowest states are too close to rank with confidence."]}, "run_times": {"this_property": ["r²SCAN relaxation in a fixed cell, 5 runs (8 atoms, 1,024 k-points, spin-polarised): from 7 s (2 steps) to 44 s (3 steps) on 16 vCPUs, summing to 91 s."]}}